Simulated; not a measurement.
{"formula": "Li2CuSiO4", "space_group": "I-42m", "property": "effective masses", "method": {"name": "r²SCAN without spin–orbit coupling or phonons, as the bare bands' conductivity masses, averaged over each edge's carriers at 300 K", "program": "The DFT code and BoltzTraP2 26.3.1"}, "notes": ["A carrier's mass is the harmonic mean over directions.", "The distance to the next band is the least at one k-point, among the states within 0.1 eV of the edge.", "The masses are averaged over magnetic domains.", "The moments are held in their order, which a real crystal may have lost at 300 K. Another order, even of nearly the same energy, can halve or double a heavy mass.", "Values are capped at 50 mₑ. A heavier mass is only rough, and the interpolation's noise can make it far too light.", "The remaining notes are on the crystal's structure and ground state.", "r²SCAN can choose the wrong magnetic order, or give one to a crystal that really has none."], "caution": "Some of these results are doubtful; see the notes after them.", "structure": {"cell": {"a": 4.367, "c": 8.359}, "sites": [["Li", "4d", 0, 0.5, 0.25], ["Cu", "2a", 0, 0, 0], ["Si", "2b", 0, 0, 0.5], ["O", "8i", 0.2183, 0.2183, 0.3894]], "relaxed_in": "r²SCAN", "starting_structure": "a calculated one from the Materials Project"}, "values": {"electron_mass_mₑ": 12, "electron_masses_by_direction_mₑ": {"in the ab plane": 11, "along c": 18}, "electron_density_of_states_mass_mₑ": 12, "effective_density_of_conduction_states_at_300_K_per_cm3": 1e+21, "distance_to_the_next_conduction_band_of_its_spin_eV": 3.3, "hole_mass_mₑ": 14, "hole_masses_by_direction_mₑ": {"in the ab plane": 9.5, "along c": "over 50"}, "hole_density_of_states_mass_mₑ": 24, "effective_density_of_valence_states_at_300_K_per_cm3": 3e+21, "distance_to_the_next_valence_band_of_its_spin_eV": 0.0}, "ground_state": {"method": "r²SCAN", "program": "dft", "energy_above_hull_meV_per_atom": 52, "magnetic_order": "antiferromagnetic"}, "notes_on_the_results": {"notes": ["Holes: 9.49 mₑ in the ab plane and 260 along c, with a harmonic mean of 14.0. Their density-of-states mass, with all bands and valleys, is 24.4 mₑ. At the edge's own wavevector, the next band of its spin lies 0.03 eV lower. Among the states within 0.1 eV of the edge, that vertical distance falls to zero.", "The gap of these bands, 1.17 eV, is well under HSE06's, 3.58, but HSE06 can overstate the gaps of such compounds, so either may be the nearer.", "The magnetic cell is twice as large as the crystal's primitive cell. That folds the bands, so the next band can be the same one, brought from another wavevector.", "The remaining notes are on the crystal's structure and ground state.", "Another structure of this formula, one from the Materials Project in space group Pnma, lies 5 meV per atom below the crystal.", "Without a U, the gap in r²SCAN of a compound with moments on an open d shell can be several times too narrow."], "on_the_method": {"known_error": "We have no test on magnets or on bands as narrow as its electrons' and holes', whose masses depend strongly on the functional, and whose real carriers often hop as small polarons."}}, "run_times": {"this_property": ["r²SCAN single point with band energies, 5 runs (16 atoms, 300 k-points, spin-polarised): from 20 s (bands at 2 k-points) to 81 s (bands at 320 k-points) on 16 vCPUs (Intel Xeon), summing to 4.5 min.", "BoltzTraP2, band interpolation and Boltzmann transport (16 atoms, 10 bands, 367 irreducible k-points): 7 s on 4 vCPUs (AMD EPYC).", "Together these used 72 vCPU-minutes."]}}